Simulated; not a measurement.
{"formula": "Sc4V2In3N3", "space_group": "C2/c", "property": "Bader charges", "method": {"name": "r²SCAN, with Bader's analysis of the density", "program": "our DFT code", "known_error": "In our tests on over 100 crystals, our DFT code's and VASP's mean charges of an element differed by 0.01 e in the median, and by about 0.3 e at most, in perchlorates, where our DFT code's match a calculation with all the electrons."}, "notes": ["A Bader charge is not an oxidation state: in a salt it's usually smaller, and in an alloy it also counts how the atoms share the space.", "Our own script averages the atoms' charges, and gives any maximum of the density on a bond between two like atoms of a non-metal or metalloid to those atoms.", "Electrons between the atoms, as in an electride, count as an atom's unless the density has a maximum there."], "caution": "The crystal's structure or ground state is in some doubt; see the notes after the results.", "structure": {"cell": {"a": 9.569, "b": 5.535, "c": 14.665, "beta": 102.52}, "sites": [["Sc", "8f", 0.1112, 0.0841, 0.0827], ["Sc", "8f", 0.2229, 0.0824, 0.4173], ["V", "8f", 0.0572, 0.4187, 0.9271], ["In", "4e", 0, 0.8952, 0.25], ["In", "8f", 0.1562, 0.4265, 0.25], ["N", "4c", 0.25, 0.25, 0], ["N", "8f", 0.083, 0.2506, 0.5]], "relaxed_in": "r²SCAN", "starting_structure": "a calculated one from the Open Quantum Materials Database"}, "values": {"mean_charges_e": {"Sc": 1.61, "V": 1.07, "In": -0.94, "N": -1.92}, "mean_basin_volumes_Å3": {"Sc": 10.4, "V": 12.2, "In": 27.9, "N": 13.2}}, "ground_state": {"method": "r²SCAN", "program": "our DFT code", "energy_above_hull_meV_per_atom": 72, "magnetic_order": "antiferromagnetic"}, "notes_on_the_results": {"notes": ["The remaining notes are on the crystal's structure and ground state.", "Only some starts reach its moments, and DFT often gives such a metal moments that the real one lacks, so this one's may not be real."]}, "run_times": {"this_property": ["Our DFT code, r²SCAN single point with Bader charges (24 atoms, 243 k-points, spin-polarised): 3.0 min on 16 vCPUs (Intel Xeon)."]}}